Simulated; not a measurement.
{"formula": "LiBeN", "space_group": "P2_1/c", "property": "point defect", "of": {"defect": "N vacancy"}, "method": {"name": "DD-RSH-CAM supercell at one k-point, with the atoms held where r²SCAN left them after a search in PBEsol, and corrected for its size", "program": "VASP 6.6.1, with our DFT code for the band gap and the permittivities, and pydefect 0.10.1 for the correction", "known_error": "Seven anion vacancies' levels were 0.2 eV from measured ones on average."}, "notes": ["Charges from +3 to −1 were calculated, in a supercell of 96 atoms whose images lie 9.8 Å apart. There, at one mean-value k-point, away from Γ, VASP relaxed eleven defect structures with PBEsol, and then, with r²SCAN, the best at each charge that the defect held. A relaxation stops, often at its first step in the second functional, once it is predicted to gain under 4 meV more in the first or 8 meV in the second, and that gain is counted. One that runs out of steps may have up to 50 meV left. The size correction (after Kumagai and Oba) uses a static permittivity of 7.2 to 10.4 by axis.", "The remaining notes are on the crystal's structure and ground state.", "The gap in r²SCAN is typically 20 to 30% too narrow, by our tests."], "caution": "The crystal's structure or ground state is in some doubt; see the notes after the results.", "structure": {"cell": {"a": 4.518, "b": 4.722, "c": 5.777, "beta": 125.09}, "sites": [["Li", "4e", 0.1763, 0.042, 0.4119], ["Be", "4e", 0.4189, 0.6073, 0.6071], ["N", "4e", 0.3482, 0.6958, 0.3001]], "relaxed_in": "r²SCAN", "starting_structure": "a measured one from the Crystallography Open Database"}, "values": {"host_band_gap_eV": 4.96, "stable_charges": [3, 2, 1, 0, -1], "transition_levels": [{"charges": "+3/+2", "above_valence_band_eV": 0.76, "below_conduction_band_eV": 4.2}, {"charges": "+2/+1", "above_valence_band_eV": 1.44, "below_conduction_band_eV": 3.52}, {"charges": "+1/0", "above_valence_band_eV": 3.84, "below_conduction_band_eV": 1.12}, {"charges": "0/-1", "above_valence_band_eV": 4.47, "below_conduction_band_eV": 0.49}]}, "ground_state": {"method": "r²SCAN", "program": "our DFT code", "energy_above_hull_meV_per_atom": 0, "magnetic_order": "none"}, "notes_on_the_results": {"notes": ["VASP then ran DD-RSH-CAM on five of the defect's structures and on the perfect cell, with the atoms held. Those are the states that were stable in r²SCAN or might become so, and the hybrid hasn't tested any other charge. The valence-band top is the perfect cell's highest level, moved by r²SCAN's step from its k-point to the true top, and the gap of 5.0 eV is DD-RSH-CAM's by our DFT code. DD-RSH-CAM's share of exact exchange falls from 100% at short range to 24% at long range, which is the inverse of the crystal's electronic permittivity, and is half way between at 0.4 Å.", "As the Fermi level rises through the gap, the defect's charge goes from +3 to +2, then +1, then 0, then −1. (+3/+2) lies 0.76 eV above the valence-band top and 4.20 eV below the conduction-band bottom. (+2/+1) lies 1.44 eV above the valence-band top and 3.52 eV below the conduction-band bottom. (+1/0) lies 3.84 eV above the valence-band top and 1.12 eV below the conduction-band bottom. (0/−1) lies 4.47 eV above the valence-band top and 0.49 eV below the conduction-band bottom.", "Counting from the valence-band top, the study from r²SCAN's energies, in HSE06's gap of 3.9 eV, has (+3/+2) at 0.22 eV; (+2/+1) at 0.93 eV; (+1/0) at 3.20 eV; (0/−1) at 3.89 eV. That puts (+3/+2) 3.68 eV, (+2/+1) 2.97 eV, (+1/0) 0.70 eV and (0/−1) 0.00 eV below HSE06's conduction-band bottom.", "At a charge of +3, its 3 nearest Be (at first 1.62 to 1.67 Å away) move about 0.35 Å outwards. At a charge of +2, with one unpaired electron and 55% of the atoms' spin on one Be and four N, its 3 nearest Be (at first 1.62 to 1.67 Å away) move about 0.2 Å outwards. At a charge of +1, its 3 nearest Be (at first 1.62 to 1.67 Å away) move about 0.05 Å outwards. At a charge of 0, with one unpaired electron and 34% of the atoms' spin on two Be, its 3 nearest Be (at first 1.62 to 1.67 Å away) move by under 0.05 Å on average. At a charge of −1, its 3 nearest Be (at first 1.62 to 1.67 Å away) move by up to 0.1 Å outwards and 0.1 Å inwards.", "The remaining notes are on the crystal's structure and ground state.", "Only estimates put some other structures of this formula higher, so one may still be lower. They rest partly on a stored DFT result in our DFT code's r²SCAN+rVV10, shifted by a fit to the scale of our DFT code's r²SCAN, and partly on structures that a learned potential relaxed, and DFT didn't."]}, "run_times": {"this_property": ["Our DFT code, r²SCAN DFPT permittivity and Born charges with their ground state (12 atoms, 90 k-points, further k-points of its own for the field's response): 8 s on 4 vCPUs (AMD EPYC).", "Our DFT code, RPA@r²SCAN dielectric matrix at one q-point with its ground state (12 atoms, 6 k-points, 905 empty bands, 150 eV screening cutoff): 9 s on 16 vCPUs (AMD EPYC).", "Our DFT code, DD-RSH-CAM single point (12 atoms, 48 k-points): 15 s on 16 vCPUs (AMD EPYC).", "Our DFT code, DD-RSH-CAM's screened stand-in single point with band energies (12 atoms, 48 k-points, bands at 1 k-point): 19 s on 16 vCPUs (AMD EPYC).", "Our DFT code, r²SCAN single point (12 atoms, 90 k-points): 7 s on 4 vCPUs (AMD EPYC).", "Our DFT code, HSE06 single point with band energies (12 atoms, 48 k-points, bands at 1 k-point): 16 s on 16 vCPUs (AMD EPYC).", "Our DFT code, r²SCAN single point with band energies (12 atoms, 180 k-points, bands at 4 k-points): 7 s on 4 vCPUs (AMD EPYC).", "Our DFT code, r²SCAN DFPT Γ-point phonons, permittivity and Born charges with their ground state (12 atoms, 90 k-points, further k-points of its own for the field's response): 19 s on 16 vCPUs (AMD EPYC).", "pydefect, finite-size charge corrections, 16 runs: 2 to 4 s each on 4 vCPUs (AMD EPYC), summing to 44 s.", "Its runs, timed or not, include those on the perfect crystal, and the semilocal search for the defect's structures."]}}